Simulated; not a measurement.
{"formula": "Ba2SmInTe5", "space_group": "Cmc2_1", "property": "relaxed structure and ground state", "method": {"name": "r²SCAN", "program": "our DFT code", "spin_orbit_shift_from": {"band gap": "r²SCAN+SOC in VASP"}, "in_general": "The crystal is relaxed with density functional theory in our DFT code, a plane-wave PAW code, using r²SCAN, a meta-GGA functional, with spin. DFT starts from a learned potential's guess (PET-MAD or PET-OMat) where that lies near the starting structure, and from the starting structure too where the guess goes far. A few collinear magnetic orders are tried wherever a moment survives, and the relaxation keeps the starting symmetry unless such an order lowers it. All this is at 0 K, for perfectly ordered crystals, without zero-point energy, spin–orbit coupling, a Hubbard U or long-range dispersion forces.", "caveats": ["Sm's empty 4f level may really lie below the conduction band, and narrow the gap.", "The edges weren't searched for, so the gap with spin–orbit coupling may be narrower.", "Holding 4f in the core leaves false steps in formation energy. Beyond La's own error against measurement, our sesquioxides in plain r²SCAN are bound too weakly by 0.4 eV for each Pr, 0.25 for Nd and 0.1 for Sm, and too strongly by up to 0.1 for Tb to Er and 0.2 for Tm.", "The steps are smaller in alloys. The energy above competing phases mostly cancels these steps. A frozen 4f shell overstates the lanthanides' contraction. In our r²SCAN tests against measured cells, insulators' volumes were typically 2% too large with Pr or Nd and 1 to 2% too small with Dy to Tm, against 0.5% too large with Y, La or Lu.", "Our PAW files hold the 4f electrons of Sm in the core, as those of a trivalent ion, so its 4f moments and levels are left out unless a method treats that shell by name."]}, "notes": ["Sm is calculated as trivalent, with its 4f electrons held in the core, so their moment and levels are left out. Its PAW file is pslibrary's, regenerated by Quantum ESPRESSO 7.5's atomic code with an added f projector that was set by agreement with VASP.", "Holding 4f in the core leaves false steps in formation energy. Beyond La's own error against measurement, our sesquioxides in plain r²SCAN are bound too weakly by 0.4 eV for each Pr, 0.25 for Nd and 0.1 for Sm, and too strongly by up to 0.1 for Tb to Er and 0.2 for Tm. Gd's and Lu's, with 4f in the valence, are 0.15 and 0.2 too weak on that scale. The steps are smaller in alloys. The energy above competing phases mostly cancels these steps. A frozen 4f shell overstates the lanthanides' contraction. In our r²SCAN tests against measured cells, insulators' volumes were typically 2% too large with Pr or Nd and 1 to 2% too small with Dy to Tm, against 0.5% too large with Y, La or Lu. Sm's empty 4f level may really lie below the conduction band, and narrow the gap."], "structure": {"cell": {"a": 4.591, "b": 20.568, "c": 14.329}, "sites": [["Ba", "4a", 0, 0.1188, 0], ["Ba", "4a", 0, 0.1291, 0.3649], ["Sm", "4a", 0, 0.2089, 0.6628], ["In", "4a", 0, 0.4426, 0.2479], ["Te", "4a", 0, 0.0482, 0.6321], ["Te", "4a", 0, 0.2921, 0.017], ["Te", "4a", 0, 0.311, 0.3178], ["Te", "4a", 0, 0.3565, 0.6801], ["Te", "4a", 0, 0.4965, 0.9181]], "relaxed_in": "r²SCAN", "starting_structure": "a measured one from the Crystallography Open Database", "before_relaxation": {"space_group": "Cmc2_1", "cell": {"a": 4.535, "b": 20.151, "c": 14.086}, "sites": [["Ba", "4a", 0, 0.1184, 0], ["Ba", "4a", 0, 0.1293, 0.3657], ["Sm", "4a", 0, 0.2089, 0.6646], ["In", "4a", 0, 0.444, 0.2475], ["Te", "4a", 0, 0.0476, 0.631], ["Te", "4a", 0, 0.2924, 0.0178], ["Te", "4a", 0, 0.3107, 0.3205], ["Te", "4a", 0, 0.3584, 0.6809], ["Te", "4a", 0, 0.496, 0.9199]]}}, "values": {"volume_Å3_per_atom": 37.59, "density_g_per_cm3": 5.78, "band_gap_eV": 1.07, "least_direct_gap_eV": 1.07, "band_gap_with_spin_orbit_eV": 0.84, "magnetic_order_without_4f_moments": "none"}, "measured": ["Measured at 153 K: a = 4.535 Å, b = 20.151 Å and c = 14.086 Å (Yin et al., Inorganic Chemistry, 2012; COD 4330902). The relaxed volume is 5.1% larger. In the measured cell, the relaxed fractional coordinates put every atom within 0.04 Å of its measured place."], "notes_on_the_results": {"notes": ["Relaxed Ba₂SmInTe₅: space group Cmc2_1, 18 atoms in the primitive cell, 37.59 Å³ per atom, 5.78 g/cm³", "Neighbours: Ba1 and Ba2 have 8 Te at 3.49 to 4.18 Å [more Te from 4.94 Å]. Sm has 6 Te at 3.04 to 3.33 Å [SmTe₆ octahedron, angles 85 to 95°]. In has 4 Te (1 at 2.74, 2 at 2.84 and 1 at 2.89 Å) [InTe₄, with angles of 97, 105, 108 and 119°]. Te1 has 2 In at 2.84 Å (108° apart), 1 Sm at 3.33 Å and 2 Ba at 3.92 and 4.18 Å. Te2 has 2 Sm at 3.10 Å (95° apart) and 3 Ba (2 at 3.56 and 1 at 3.57 Å). Te3 has 1 In at 2.89 Å, 2 Sm at 3.22 Å and 3 Ba (2 at 3.76 and 1 at 3.80 Å). Te4 has 1 Sm at 3.04 Å and 4 Ba (2 at 3.49 and 2 at 3.52 Å). Te5 has 1 In at 2.74 Å and 4 Ba (2 at 3.54 and 2 at 3.60 Å).", "Formation energy: −1.583 eV per atom, from bcc Ba (space group Im-3m), rhombohedral Sm (space group R-3m), tetragonal In (space group I4/mmm) and trigonal Te (space group P3_121).", "Magnetism: no moments survive from a start with parallel spins. Sm's 4f moment is left out, since its 4f electrons are held in the core.", "Band gap (r²SCAN): 1.07 eV, direct, at Γ.", "Band gap in VASP's r²SCAN, with spin–orbit coupling: 0.82 eV, against 1.05 eV without it. The edges weren't searched for, so the gap with it may be narrower. The same change would take the gap in our DFT code's r²SCAN to 0.84 eV, and leave it direct, or nearly so.", "In VASP's r²SCAN the coupling raises the formation energy by 0.012 eV per atom, which would take the value in our DFT code's r²SCAN to −1.571."]}, "run_times": {"this_calculation": ["The learned potential PET-OMat, first guess at the structure, which DFT may not use (18 atoms): 9 s on 4 vCPUs (AMD EPYC).", "Our DFT code, r²SCAN single point (18 atoms, 20 k-points, spin-polarised): 49 s on 4 vCPUs (AMD EPYC).", "Our DFT code, r²SCAN relaxation, 2 runs (18 atoms): 20 s (20 k-points, 7 steps) and 32 s (81 k-points, 3 steps) on 16 vCPUs (AMD EPYC).", "Our DFT code, r²SCAN single point with band energies (18 atoms, 20 k-points, bands at 26 k-points): 42 s on 16 vCPUs (Intel Xeon).", "Our DFT code, r²SCAN single point with band energies (18 atoms, 20 k-points, bands at 4 k-points): 39 s on 4 vCPUs (AMD EPYC)."]}}